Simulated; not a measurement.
{"formula": "Y2MgSe4", "space_group": "Fd-3m", "property": "electronic permittivity and Born charges", "method": {"name": "HSE06 perturbation theory, with the ions held, on the structure from r²SCAN+rVV10", "program": "dft", "known_error": "In our tests of HSE06 on 19 crystals without moments, the electronic permittivity was typically 2% from the measured one, and at worst 35% too low."}, "notes": ["Those differ slightly, which adds to the error of any difference between the runs, and can by itself fail a check.", "The indices and the reflectance, at normal incidence, hold well below the gap and above the vibrations, and the polarisability is by Clausius and Mossotti's relation.", "Tensors have x along a and y in the plane of a and b, and a Born tensor is that of the atom at its site's listed position, with a row for each direction of the field.", "The structure's stability wasn't tested in HSE06.", "The remaining notes are on the crystal's structure and ground state.", "The gap in r²SCAN+rVV10 is typically 20 to 30% too narrow, by our tests."], "values": {"electronic_permittivity": 5.44, "refractive_index": 2.33, "principal_refractive_indices": [2.333, 2.333, 2.333], "birefringence": 0.0, "reflectance_below_the_gap": 0.16, "electronic_polarisability_Å3_per_formula_unit": 27.7, "electronic_permittivity_tensor": [[5.44, 0, 0], [0, 5.44, 0], [0, 0, 5.44]], "born_charges_e": [{"site": "Y", "mean": 3.44, "tensor": [[3.44, 0.57, 0.57], [0.57, 3.44, 0.57], [0.57, 0.57, 3.44]]}, {"site": "Mg", "mean": 2.41}, {"site": "Se", "mean": -2.32, "tensor": [[-2.32, -0.12, -0.12], [-0.12, -2.32, -0.12], [-0.12, -0.12, -2.32]]}]}, "structure": {"origin_choice": 2, "cell": {"a": 11.588}, "sites": [["Y", "16c", 0, 0, 0], ["Mg", "8b", 0.375, 0.375, 0.375], ["Se", "32e", 0.2459, 0.2459, 0.2459]], "relaxed_in": "r²SCAN+rVV10", "starting_structure": "a calculated one from the Materials Project"}, "ground_state": {"method": "r²SCAN+rVV10", "program": "dft", "energy_above_hull_meV_per_atom": 7, "magnetic_order": "none"}, "run_times": {"this_property": ["HSE06 single point (14 atoms, 16 k-points): 14 s on 16 vCPUs (AMD EPYC).", "HSE06 DFPT permittivity and Born charges with their ground state, 2 runs (14 atoms, 2×2×2 k-mesh for the exact exchange in that response): 11 min (4×4×4 k-mesh, 6×6×6 k-mesh for the field's response in a reduced basis) and 14 min (16 k-points, 16-point k-mesh for the field's response in a reduced basis) on 32 vCPUs (AMD EPYC).", "r²SCAN DFPT permittivity and Born charges with their ground state (14 atoms, 16 k-points): 84 s on 4 vCPUs (AMD EPYC).", "r²SCAN DFPT permittivity and Born charges with their ground state (14 atoms, 4×4×4 k-mesh, 4×4×4 k-mesh for the density and further k-points of its own for the field's response): 11 s on 16 vCPUs (AMD EPYC).", "Together these used 13 vCPU-hours."]}}